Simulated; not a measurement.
{"formula": "Rb4BiPu3Se8", "space_group": "R-3m", "property": "refractive index and optical absorption", "method": {"name": "r²SCAN+rVV10 by independent particles, moved to HSE06's gap, without excitons, local fields, phonons or spin–orbit coupling", "program": "dft", "known_error": "We have no test on magnets, and in our tests on 54 other crystals with direct gaps over 1.2 eV, it missed the refractive index measured below the gap by 3% on average."}, "notes": ["Spin–orbit coupling, which is left out, splits a partly filled f shell, and may change the gap and this spectrum markedly.", "The onsets share the error of HSE06's gap. We have no test on such magnets, and in our tests on four magnetic dioxides of actinides HSE06 missed the measured gap by 0.3 eV on average.", "Coordinates of k are in the reciprocal axes of the conventional cell.", "The remaining notes are on the crystal's structure and ground state.", "A partly filled 5f shell has several states in r²SCAN, and a calculation can end in one that is up to 0.1 eV per atom above the lowest, with another gap and another ranking of the magnetic orders.", "r²SCAN puts the filled 5f levels of plutonium too high and the empty ones too low, so the real gap may be much wider than r²SCAN's.", "With spin–orbit coupling a gap in r²SCAN+rVV10 is usually too narrow, so it needn't be nearer the real one than the gap without.", "r²SCAN+rVV10 can choose the wrong magnetic order, or give one to a crystal that really has none."], "caution": "Some of these results are doubtful; see the notes after them.", "values": {"refractive_index_at_long_wavelengths": 2.31, "electronic_permittivity": 5.33, "refractive_index_at_589_nm": 2.46, "refractive_index_at_589_nm_by_polarisation": {"across c": 2.56, "along c": 2.25}, "birefringence_at_long_wavelengths": 0.212, "birefringence_at_589_nm": 0.304, "abbe_number": null, "onset_of_direct_absorption_at_1_per_μm_eV": 2.57, "onset_above_band_gap_eV": 0.05, "onset_of_direct_absorption_at_10_per_μm_eV": 3.1, "direct_absorption_at_589_nm_per_μm": 0, "efficiency_of_an_ideal_solar_cell_0.5_μm_thick_by_direct_absorption_percent": 10.5}, "structure": {"cell": {"a": 8.634, "c": 23.578}, "sites": [["Rb", "3a", 0, 0, 0], ["Rb", "9e", 0.5, 0, 0], ["Bi", "3b", 0, 0, 0.5], ["Pu", "9d", 0.5, 0, 0.5], ["Se", "6c", 0, 0, 0.2332], ["Se", "18h", 0.1655, 0.8345, 0.0997]], "relaxed_in": "r²SCAN+rVV10", "starting_structure": "a calculated one from the Alexandria database"}, "ground_state": {"method": "r²SCAN+rVV10", "program": "dft", "energy_above_hull_meV_per_atom": 0, "magnetic_order": "ferromagnetic", "kind_of_order_is_decided_in_this_method": false}, "notes_on_the_results": {"notes": ["Every transition is moved up by 1.61 eV, which makes the least direct gap 2.52 eV, as in HSE06. That is also its band gap. The calculated cell is nearly 4 copies of a smaller one, whose bands it folds together, so the least direct gap here may be an indirect gap of that smaller cell.", "The transition across r²SCAN+rVV10's least direct gap, at a point near k = (0.34, 0, 1.42) in this cell's folded zone, is forbidden or nearly so: its Kane energy 2|p|²/m is under 0.01 eV. The first transition at that point whose mean Kane energy is 1 eV or more lies 2.41 eV higher.", "Some polarisation reaches 1 per μm at 2.56 eV, and at 3.37 eV all of them do, a spread of 0.81 eV. By axis, it is first reached at 2.56 eV across c and 3.37 eV along c. In between, the strongest absorption falls back to 1.5 per μm, at 2.67 eV.", "Up to 10 eV, the mean ε₂, smoothed by 0.1 eV, has peaks of 1.9 at 3.2 eV, 2.7 at 4.2 eV, 9.5 at 5.6 eV and 6.1 at 9.0 eV.", "The mean index rises by 0.1989 from 656 to 486 nm, for an Abbe number of 7.3, which doesn't count, since the crystal absorbs at or near those wavelengths.", "Sunlight (AM1.5G) offers 5.9 mA/cm² above the band gap of 2.52 eV, of which a film 500 nm thick on a mirror, with no reflection at its front, absorbs 5.1. With only the radiative loss of a perfect absorber with that gap, a film's efficiency would be 10.5%. That is as uncertain as the absorption near the edge.", "The shift exceeds the gap that it corrects, so the strength of the absorption near the edge is uncertain. Where that absorption is strong, the index is uncertain too, even at long wavelengths. In a magnet one shift for all transitions is crude, and those within an ion's own shell, which colour many such crystals, are missing. With Bi and Pu, spin–orbit coupling could lower the edge by anything from almost nothing to about 1.2 eV, and no value from this spectrum is corrected for that. If p, d or f levels of Bi and Pu form a band edge, spin–orbit coupling mixes them, which can brighten a weak or forbidden transition, though not one that parity forbids, and can shrink the spread between polarisations. r²SCAN+rVV10 misplaces the f levels of Pu, so the transitions from or to them are unreliable.", "The remaining notes are on the crystal's structure and ground state.", "The ground state's moments on plutonium are the spins alone, without the orbital moments that spin–orbit coupling brings. The real moments on plutonium, and their order, may be quite different, or they may vanish.", "The magnetic order is undecided, since the lowest states are too close to rank with confidence."]}, "run_times": {"this_property": ["HSE06 single point with band energies (16 atoms, 16 k-points, bands at 3 k-points, spin-polarised): 4.1 min on 16 vCPUs (AMD EPYC).", "HSE06 single point with band energies (16 atoms, 16 k-points, bands at 3 k-points, spin-polarised): 4.0 min on 32 vCPUs (AMD EPYC).", "PBEsol+U single point, 2 runs (16 atoms, 9 k-points, spin-polarised): 10 to 20 s each on 4 vCPUs (AMD EPYC).", "PBEsol+U search for the lowest filling of the orbitals (16 atoms, 9 k-points, spin-polarised, light settings): 69 s on 4 vCPUs (AMD EPYC).", "r²SCAN+rVV10 single point with independent-particle optics, 2 runs (16 atoms, 98 k-points, spin-polarised): 64 s (1 k-point for the optics, 62 empty bands) and 7.5 min (124 empty bands, k·p interpolation between the k-points) on 16 vCPUs (AMD EPYC).", "Together these used 5.6 vCPU-hours."]}}